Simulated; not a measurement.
{"formula": "MnRuIrAl", "space_group": "F-43m", "property": "altermagnetism and spin splitting", "method": {"name": "r²SCAN", "program": "dft", "known_error": "Its classing of a given order agreed with a second analysis for all 137 antiferromagnets in our tests, so it is as sure as the calculated order and structure."}, "notes": ["In the calculated order, spins are opposed in half of the Mn–Mn pairs at 4.23 Å and in all at 5.99 Å. The real crystal's pattern can be another.", "The values leave out spin–orbit coupling.", "The remaining notes are on the crystal's structure and ground state.", "r²SCAN can give a metal moments that are too large, or that the real one lacks, and can choose the wrong order."], "structure": {"cell": {"a": 5.988}, "sites": [["Mn", "4a", 0, 0, 0], ["Ru", "4c", 0.25, 0.25, 0.25], ["Ir", "4d", 0.75, 0.75, 0.75], ["Al", "4b", 0.5, 0.5, 0.5]], "relaxed_in": "r²SCAN", "starting_structure": "a calculated one from the Alexandria database"}, "values": {"is_altermagnet": false, "largest_spin_moment_within_a_sphere_μB": 3.43}, "ground_state": {"method": "r²SCAN", "program": "dft", "energy_above_hull_meV_per_atom": 0, "magnetic_order": "antiferromagnetic"}, "notes_on_the_results": {"notes": ["It isn't an altermagnet, since a translation takes one spin's atoms to the other's, which makes the two spins' bands the same at every k-point. None of the orders that were searched is one."]}}